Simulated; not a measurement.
{"formula": "C13H9MnNO5", "space_group": "Imma", "property": "magnetic ordering temperature, exchange couplings and magnons", "method": {"name": "r²SCAN+rVV10 fit to collinear orders' energies, with a classical Monte Carlo", "program": "The DFT code and UppASD 6.0.2", "known_error": "On insulators in our tests, it came within a quarter of the measured ordering temperature for 8 of 17, and was mostly too high."}, "notes": ["These values belong to the calculated collinear order, which may well not be the real one, and another order would have others.", "The couplings are from the energies of collinear orders, with the relaxed crystal held. 12 runs were made, in cells of up to 116 atoms. The k-meshes have 8 to 16 points.", "The magnons are from linear spin-wave theory without anisotropy.", "The Curie–Weiss temperature is much rougher than an ordering temperature, and can have the wrong sign where couplings compete.", "A coupling's neighbours are the number of such pairs that an atom of its first site has, on average.", "With the same couplings, quantum spins S would have mean-field and Curie–Weiss temperatures (S + 1)/S times as large as these classical ones.", "For Cr, Mn, Fe and Ni, r²SCAN's couplings are about 1.2 to 2.2 times too strong (judging by Alaei et al., arXiv:2504.15764). Classical spins order too low, which partly hides that in the temperature.", "The remaining notes are on the crystal's structure and ground state.", "Without a U, the gap in r²SCAN+rVV10 of a compound with moments on an open d shell can be several times too narrow.", "r²SCAN+rVV10 can choose the wrong magnetic order, or give one to a crystal that really has none."], "caution": "Some of these results are doubtful; see the notes after them.", "structure": {"cell": {"a": 7.184, "b": 19.56, "c": 9.202}, "sites": [["N", "4e", 0, 0.25, 0.5176], ["H", "4e", 0, 0.25, 0.9331], ["H", "8h", 0, 0.1455, 0.5191], ["H", "8h", 0, 0.14, 0.7937], ["H", "16j", 0.2033, 0.0605, 0.455], ["Mn", "4c", 0.25, 0.25, 0.25], ["C", "4e", 0, 0.25, 0.8157], ["C", "8h", 0, 0.0678, 0.0483], ["C", "8h", 0, 0.1413, 0.0957], ["C", "8h", 0, 0.1897, 0.5889], ["C", "8h", 0, 0.1889, 0.7385], ["C", "16j", 0.1677, 0.0335, 0.0242], ["O", "4e", 0, 0.25, 0.3736], ["O", "16j", 0.156, 0.1699, 0.1118]], "relaxed_in": "r²SCAN+rVV10", "starting_structure": "a measured one from the Crystallography Open Database"}, "values": {"neel_temperature_K": 10, "mean_field_temperature_K": 35, "curie_weiss_temperature_K": -35, "model_keeps_the_order": true, "magnon_bandwidth_meV": 3.6, "fastest_magnon_speed_km_per_s": 1.9, "slowest_magnon_speed_km_per_s": 0.55, "mean_spins_with_what_they_induce_μB": {"Mn": 5.0}, "chief_couplings": [{"pair": "Mn–Mn", "distance_Å": 3.59, "neighbours": 2, "spins": "opposed", "J_meV": -4.24}, {"pair": "Mn–Mn", "distance_Å": 10.81, "neighbours": 4, "spins": "opposed", "J_meV": -0.11}]}, "ground_state": {"method": "r²SCAN+rVV10", "program": "dft", "energy_above_hull_meV_per_atom": 252, "magnetic_order": "antiferromagnetic"}, "notes_on_the_results": {"notes": ["They are fitted to E = −Σ J e·e over pairs of unit vectors, so a positive J favours parallel spins. There are 4 couplings, out to 10.8 Å, which take in those of longer bonds. Of the couplings, 2 are too small to tell from none, and taken as none. The fit misses the energies by 0.19 meV per spin, where those energies span 9.0 meV per spin. So large a misfit could hide weak couplings that matter, so the results are rough.", "All of one atom's couplings add up to: Mn +8.93 meV. In such a sum each counts as positive where it favours this order. In the model, parallel spins lie 8.9 meV per spin above this order, with the structure held.", "In the model this order is stable against every small turn, so no spiral, canting or other order lies lower."]}, "run_times": {"this_property": ["r²SCAN+rVV10 single point, 12 runs (spin-polarised): from 12 s (58 atoms, 16 k-points) to 36 s (116 atoms, 12 k-points) on 16 vCPUs (AMD EPYC), summing to 4.7 min.", "UppASD, classical Heisenberg Monte Carlo temperature scan with the model's ground state and spin waves (2 spins and 6 couplings per cell, supercells of some thousands of spins): 24 s on 16 vCPUs (AMD EPYC).", "Together these used 82 vCPU-minutes."]}}